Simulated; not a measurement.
{"film": "amorphous In–Ga–Zn oxide (In:Ga:Zn = 3:2:1)", "defect": "an oxygen vacancy", "method": "Plane-wave PAW DFT in VASP 6.6.1, with the potentials In_d, Ga_d_GW, Zn, O and H, at 450 eV, in a periodic amorphous cell of about 72 metal atoms, made self-consistent at the one k-point (¼, ¼, ¼). Each run begins with a rough one in PBEsol, which in a charged cell gives a BRMIX warning, as it starts from neutral atoms. Every run is a single point at a structure that r²SCAN relaxed in our DFT code, in a cell that a learned potential had quenched. A defect's structure is a minimum from a search about one site. It needn't be the lowest there, nor its charge the stable one. The cell has one defect for about 100 O, and a uniform background cancels any charge. Its O are matched to the perfect film's by the least movement, which also names any vacant site, and a distance from the defect is from the nearest of that site and its H. r²SCAN and LAK are meta-GGAs, and HSE06 is a screened hybrid. A shift is a core electron's binding energy, as XPS sees it, less its element's mean in the perfect cell. An initial-state shift has no hole, and is that of the depth of r²SCAN's 1s level, for the metals too. A shift with the hole comes from the cost in total energy of taking an electron from one atom's O 1s, In 3d, Ga 2p or Zn 2p shell and out of the cell, while the valence electrons relax, without spin, and the atoms and the other core electrons are held. That cost less the 1s level's depth is set against its mean over eight O, or two atoms of that metal, drawn at random from the perfect cell, and the difference is added to the initial-state shift. A defect's cell is aligned with the perfect one on the levels of the half of the atoms that lie furthest from the defect. The atoms described are any hydroxyl's O, the nearest metal to any H on metal and, where electrons are trapped, the nearby metal or pair of metals whose spheres gain most s electrons in r²SCAN. Beside an H, those must also match the metals that hold the electrons in our DFT code. If that leaves no O or no metal, the most changed one is added, which is that within 4 Å whose 1s level the defect moves most, up or down. In, Ga and Zn count as bonded to O within 2.65, 2.35 and 2.5 Å, and to H within 2.45, 2.2 and 2.25, and H to O within 1.3.", "film's_making": "The film is modelled by 8 cubic, periodic and stoichiometric cells of 174 atoms, with no surface and no hydrogen of their own. A learned potential cooled each from a melt, at 10 K/ps from 1,900 to 700 K, at no pressure. r²SCAN relaxed the cells to zero pressure, though a cube keeps a shear stress of about 1 GPa, and aged them: it put a vacancy (neutral, and +2) or a proton at each O, or a hydride beside each metal atom, relaxed, undid that and relaxed again, and kept any form that was over 0.04 eV lower with no O–O or metal–metal bond. A wider search can still find lower ones. A sputtered or ALD film isn't made so, and its structure may differ.", "known_errors": "An initial-state shift can have the wrong sign beside a defect: in our first 450 or so defects, r²SCAN's hole added 0.4 to 1.0 eV at a hydroxyl, and took 0.3 to 1.0 eV from a metal with trapped electrons, 0.2 ± 0.1 from a hydride's metal and 0.1 ± 0.2 from an O beside a vacancy. Beside a charged defect that was alone, with no free carriers, the shifts would be roughly 0.2 eV higher for each positive charge and lower for each negative one, which can be 100% of them, and that isn't added. The few drawn atoms leave the zero of the shifts with a hole unsure by about 0.04 eV, or 8% of a shift of 0.5 eV. In five defects' cells, a cutoff of 600 eV or four k-points moved r²SCAN's shifts by at most 0.01 eV, or 2% of their mean size. Between gases, such shifts were within about 5% of those of PySCF with all electrons, though each metal had only two or three gases. No larger cell was tried, and no second code has repeated a film.", "lab_check": "Against hydroxyls' measured O 1s shifts in eight crystalline hydroxides and oxyhydroxides, r²SCAN's were 14% (0.16 eV) off on average, mostly too small, which passes our bar of 25%. LAK's and HSE06's were 12% off. In amorphous InGaZnO₄, ZnGa₂O₄ and ZnAl₂O₄, seven separations of O 1s from a metal's line, less the same in that metal's own oxide, were 92% (0.23 eV) off in r²SCAN, which misses that bar, though the sources themselves scatter by 0.1 to 0.3 eV. The shifts of metal–metal bonds in GaSe and InSe had the right sign and were 33% too small, but are too few for a test. No shift at a vacancy or a hydride was checked.", "series": "XPS shifts: oxygen vacancies in amorphous In–Ga–Zn oxide (In:Ga:Zn = 3:2:1)", "cell": {"name": "cell 1, site 157", "atoms_with_no_defect": "In36 Ga24 Zn12 O102", "side_Å": 13.07, "film's_density_g/cm³": 6.15}, "charge": "+2", "metals_about_the_vacant_site_in_the_perfect_film": "In2GaZn", "atoms_within_4_Å_of_the_defect_or_described_below,_by_their_numbers_in_this_cell,_xyz_in_Å": "the vacant site: 0.00 0.00 0.00; Zn 70: 0.99 0.48 -2.27; O 85: -1.32 -0.72 -2.23; In 17: -0.17 -2.76 0.62; Ga 48: -2.35 1.51 0.51; O 133: 2.24 1.49 -1.07; O 151: 1.31 1.04 2.39; O 73: -1.86 0.80 2.13; O 110: 1.63 -2.12 1.39; O 99: -0.65 -1.85 2.61; O 153: -2.21 2.11 -1.22; In 7: 2.65 1.73 0.99; O 118: 1.43 -1.32 -2.89; O 77: -2.18 -2.71 0.29; O 137: -3.53 0.11 0.12; In 12: 1.22 -0.85 3.20; In 19: -2.99 -1.47 -1.19; O 127: -0.19 1.59 -3.23; O 79: -0.23 -3.27 -1.77; Ga 47: -0.31 -1.99 -3.16; O 121: 3.63 -0.88 -0.81", "about_this_form": ["The film doesn't go back once this defect is undone, so its changes include a lasting rearrangement."], "atoms": [{"line": "O 1s of atom 153", "is": "the most changed O within 4 Å", "neighbours_(and_how_many_O_each_metal_has)": "Ga at 1.84 Å (4 O), Zn at 2.14 Å (6 O), In at 2.27 Å (5 O), In at 2.31 Å (6 O)", "from_the_defect_Å": 3.29, "in_the_perfect_film": "Ga at 1.85 Å (4 O), Zn at 1.95 Å (4 O), In at 2.16 Å (5 O)", "moved_from_there_Å": 0.62, "initial-state_shift_in_r²SCAN_eV": 0.36, "of_which_the_change_from_the_perfect_film_eV": 0.48, "shift_with_the_hole_eV": {"r²SCAN": 0.22, "LAK": 0.21, "HSE06": 0.22}}, {"line": "Zn 2p of atom 70", "is": "the most changed metal within 4 Å", "neighbours": "O at 1.88, 1.95, 2.01 and 2.28 Å; nearest metal Ga at 2.87 Å", "from_the_defect_Å": 2.53, "in_the_perfect_film": "O at 1.95, 1.97, 1.98 and 2.12 Å; nearest metal Ga at 2.91 Å", "moved_from_there_Å": 0.57, "initial-state_shift_in_r²SCAN_eV": 0.83, "of_which_the_change_from_the_perfect_film_eV": 0.57, "shift_with_the_hole_eV": {"r²SCAN": 0.82, "LAK": 0.82, "HSE06": 0.85}}], "other_atoms_within_4_Å": {"columns": "the atom (and its neighbours), its distance from the defect in Å, its initial-state shift in r²SCAN, and the change in that from the perfect film, in eV", "rows": ["O 85 (In2Ga) 2.69 0.14 -0.20", "In 17 (5 O) 2.84 0.60 0.24", "Ga 48 (4 O) 2.84 0.44 0.51", "O 133 (InGa2Zn) 2.90 1.22 0.10", "O 151 (In3) 2.92 -0.62 -0.11", "O 73 (In2Ga) 2.94 -0.28 0.06", "O 110 (In2Ga) 3.01 0.21 0.07", "O 99 (In4) 3.27 -0.39 0.07", "In 7 (5 O) 3.31 0.01 -0.10", "O 118 (InGa2Zn, was Ga2Zn) 3.49 0.45 0.29", "O 77 (In3) 3.49 -0.19 0.10", "O 137 (InGa2) 3.53 0.17 0.11", "In 12 (6 O) 3.53 -0.29 0.03", "In 19 (5 O) 3.53 -0.09 -0.19", "O 127 (In2Zn2) 3.60 0.24 -0.12", "O 79 (InGa2, was Ga2) 3.72 0.20 0.21", "Ga 47 (4 O) 3.75 0.04 0.15", "O 121 (In2Ga) 3.82 0.62 0.08"]}, "initial-state_shifts_in_r²SCAN_of_the_cell's_101_O": {"mean_change_from_the_perfect_film_of_the_13_within_4_Å_eV": 0.09, "greatest_eV": {"here": 1.22, "at_the_same_sites_in_the_perfect_film": 1.12}, "number_over_+0.8_eV": {"here": 1, "at_the_same_sites_in_the_perfect_film": 1}}, "rough_addition_to_the_shifts_beside_the_defect_if_it_were_alone,_with_no_background_or_free_carriers,_as_a_point_charge_in_the_film's_calculated_static_permittivity_eV": 0.36, "mean_seconds_for_one_hole_on_16_vCPUs,_with_the_last_two_starting_from_r²SCAN's_orbitals": {"the start in PBEsol": 259, "r²SCAN": 396, "LAK": 494, "HSE06": 2832}, "run_times": ["r²SCAN ground state, with core levels and field gradients, in VASP, 2 runs (173 to 174 atoms): 734 to 1,060 s each on 16 vCPUs (AMD EPYC).", "single points with a core hole in r²SCAN, then LAK, then HSE06, in VASP, 2 runs (173 atoms): 3,852 to 4,114 s each on 16 vCPUs (Intel Xeon).", "LAK ground state, with core levels and field gradients, in VASP (173 atoms): 969 s on 16 vCPUs (AMD EPYC).", "HSE06 ground state, with core levels and field gradients, in VASP (173 atoms): 3,678 s on 16 vCPUs (Intel Xeon)."]}